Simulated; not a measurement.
{"formula": "YZnAsO", "space_group": "P4/nmm", "property": "point defect", "of": {"defect": "As vacancy"}, "method": {"name": "HSE06 supercell at one k-point, with the atoms held where r²SCAN left them after a search in PBEsol, and corrected for its size", "program": "VASP 6.6.1, with our DFT code for the band gap and the permittivities, and pydefect 0.10.1 for the correction", "known_error": "Seven anion vacancies' levels were 0.5 eV from measured ones on average."}, "notes": ["Charges from +3 to −3 were calculated, in a supercell of 64 atoms whose images lie 11.1 Å apart. There, at one mean-value k-point, away from Γ, VASP relaxed 18 defect structures with PBEsol, and then, with r²SCAN, the best at each charge that the defect held. A relaxation stops, often at its first step in the second functional, once it is predicted to gain under 4 meV more in the first or 8 meV in the second, and that gain is counted. One that runs out of steps may have up to 50 meV left. The size correction (after Kumagai and Oba) uses a static permittivity of 18 to 29 by axis.", "The remaining notes are on the crystal's structure and ground state.", "The gap in r²SCAN is typically 20 to 30% too narrow, by our tests."], "caution": "Some of these results are doubtful; see the notes after them.", "structure": {"origin_choice": 2, "cell": {"a": 3.938, "c": 8.88}, "sites": [["Y", "2c", 0.25, 0.25, 0.3783], ["Zn", "2a", 0.75, 0.25, 0], ["As", "2c", 0.25, 0.25, 0.8197], ["O", "2b", 0.75, 0.25, 0.5]], "relaxed_in": "r²SCAN", "starting_structure": "a calculated one from the Materials Project"}, "values": {"host_band_gap_eV": 1.79, "stable_charges": [1, -1, -2, -3], "further_charges_may_be_stable": true, "transition_levels": [{"charges": "+1/-1", "above_valence_band_eV": 1.2, "below_conduction_band_eV": 0.6}, {"charges": "-1/-2", "above_valence_band_eV": 1.39, "below_conduction_band_eV": 0.4}, {"charges": "-2/-3", "above_valence_band_eV": 1.47, "below_conduction_band_eV": 0.32}]}, "ground_state": {"method": "r²SCAN", "program": "our DFT code", "energy_above_hull_meV_per_atom": 0, "magnetic_order": "none"}, "notes_on_the_results": {"notes": ["VASP then ran HSE06 on five of the defect's structures and on the perfect cell, with the atoms held. Those are the states that were stable in r²SCAN or might become so, and the hybrid hasn't tested any other charge. The valence-band top is the perfect cell's highest level, moved by r²SCAN's step from its k-point to the true top, and the gap of 1.8 eV is HSE06's by our DFT code.", "As the Fermi level rises through the gap, the defect's charge goes from +1 to −1, then −2, then −3. (+1/−1) lies 1.20 eV above the valence-band top and 0.60 eV below the conduction-band bottom. It takes more than one electron at once, but there the charge 0 lies 0.04 eV higher, so near that a negative U isn't shown. (−1/−2) lies 1.39 eV above the valence-band top and 0.40 eV below the conduction-band bottom. (−2/−3) lies 1.47 eV above the valence-band top and 0.32 eV below the conduction-band bottom.", "Counting from the valence-band top, the study from r²SCAN's energies, in the same gap, has (+1/−1) at 1.10 eV; (−1/−2) at 1.27 eV; (−2/−3) at 1.40 eV.", "At a charge of +1, its 4 nearest Zn (at first 2.54 Å away) move about 0.15 Å inwards. At a charge of −1, one Zn atom nearby moves 2.1 Å, into the empty site, and then has 3 Zn at 2.59 to 2.66 Å and 2 Y at 3.13 Å. At a charge of −2, with one unpaired electron and 60% of the atoms' spin on three Zn and three As, one Zn atom nearby moves 2.1 Å, into the empty site, and then has 3 Zn at 2.49 to 2.61 Å and 2 Y at 3.07 Å. At a charge of −3, one Zn atom nearby moves 2.2 Å, into the empty site, and then has 3 Zn at 2.40 to 2.55 Å and 2 Y at 3.04 Å.", "At a charge of −1, −2 and −3 it has in effect become Zn on As's site beside a vacancy of Zn. No barrier to that change was calculated, so a plain vacancy may persist, with other levels. Only the nearest neighbours are listed, so longer bonds may be left out.", "The charge −2 is stable by only 0.04 eV, which is within this method's error, so it may not be stable at all."]}, "run_times": {"this_property": ["Our DFT code, r²SCAN single point (8 atoms, 64 k-points): 6 s on 4 vCPUs (AMD EPYC).", "Our DFT code, HSE06 single point with band energies (8 atoms, 64 k-points, bands at 1 k-point): 26 s on 16 vCPUs (AMD EPYC).", "Our DFT code, r²SCAN single point with band energies (8 atoms, 128 k-points, bands at 4 k-points): 5 s on 4 vCPUs (AMD EPYC).", "Our DFT code, r²SCAN DFPT Γ-point phonons, permittivity and Born charges with their ground state (8 atoms, 100 k-points, 500-point k-mesh for the density and further k-points of its own for the field's response): 59 s on 16 vCPUs (AMD EPYC).", "pydefect, finite-size charge corrections, 24 runs: 2 to 5 s each on 4 vCPUs, summing to 70 s.", "Its runs, timed or not, include those on the perfect crystal, and the semilocal search for the defect's structures."]}}